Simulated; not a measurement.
{"formula": "La2Rh3Sn5", "space_group": "Ibam", "property": "relaxed structure and formation energy", "method": {"name": "r²SCAN", "program": "dft", "known_error": "On alloys and other crystals with few anions or none in our tests, it missed measured formation enthalpies by 0.05 eV per atom and volumes by 1.5% on average. Its competing phases and elements may have used one too. Put on one zero, their energies agreed within 0.13 meV per atom in nine of ten, but about one magnetic run in fifty ended in another state."}, "notes": ["A learned potential took the relaxation's first steps, and DFT finished it. No distortion of lower symmetry was looked for, except any that an order of spins or orbitals brings, so the crystal may be unstable against one.", "The values with spin–orbit coupling rest on a further run, with no atom moved and the spins started along c. All the others leave it out.", "The hull is built from a list of measured and predicted phases of these elements, in the same method. Most of those were relaxed by a learned potential and then loosely by DFT, which in a few left the potential's cell as it was.", "In our tests the cohesive energies of 22 transition metals missed by 0.4 eV per atom on average, and a compound carries its elements' errors in proportion.", "The states at the Fermi level are averaged over about 0.1 eV.", "A label such as Rh1 counts that element's sites, in the structure's order.", "The formation energy is relative to double hcp La, fcc Rh and grey Sn.", "r²SCAN puts grey tin, the reference for Sn, about 0.1 eV per atom too far below white tin, the metal (against the real difference in Mehl et al., arXiv:2010.07168). So a metal's formation energy can be about 0.1 eV too high for each Sn atom, as our fit to measured intermetallics also finds, with a wide scatter. That changes its energy above the hull only where elemental Sn is a competing phase."], "caution": "Some of these results are doubtful; see the notes after them.", "values": {"formation_energy_eV_per_atom": -0.789, "energy_above_hull_meV_per_atom": 0, "cohesive_energy_eV_per_atom": 4.84, "band_gap_eV": 0.0, "states_at_fermi_level_per_eV_per_atom": 0.48, "unenhanced_sommerfeld_coefficient_mJ_per_K2_per_mol_of_atoms": 1.14, "density_g_per_cm3": 8.61, "volume_Å3_per_atom": 22.77, "magnetic_order": "antiferromagnetic", "kind_of_order_is_decided_in_this_method": false, "net_moment_μB_per_formula_unit": 0.0, "formation_energy_with_spin_orbit_eV_per_atom": -0.787, "band_gap_with_spin_orbit_eV": 0.0, "states_at_fermi_level_with_spin_orbit_per_eV_per_atom": 0.49, "dimensions_of_bonding": 3, "is_polar": false, "nearest_neighbours_Å": {"Rh–Sn": 2.58, "La–Sn": 3.2}, "neighbours": {"La": "10 Sn at 3.20 to 3.54 Å and 3 Rh (1 at 3.33 and 2 at 3.49 Å)", "Rh1": "6 Sn (4 at 2.67 and 2 at 2.90 Å) and 2 Rh at 3.23 Å", "Rh2": "5 Sn (1 at 2.58, 2 at 2.65 and 2 at 2.69 Å) and 3 La (1 at 3.33 and 2 at 3.49 Å)", "Sn1": "4 Rh at 2.69 Å, 2 Sn at 3.23 Å and 4 La at 3.50 Å", "Sn2": "3 Rh (2 at 2.65 and 1 at 2.90 Å), 5 Sn (2 at 2.98, 2 at 3.23 and 1 at 3.55 Å) and 4 La (2 at 3.44 and 2 at 3.53 Å)", "Sn3": "3 Rh (1 at 2.58 and 2 at 2.67 Å), 2 Sn at 2.98 Å and 4 La (1 at 3.20, 2 at 3.50 and 1 at 3.54 Å)"}, "lowest_mixture_of_other_formulas": [{"formula": "LaRhSn2", "space_group": "Cmcm", "share_of_atoms": 0.6, "formation_energy_eV_per_atom": -0.844, "structure_is_from": "the Materials Project"}, {"formula": "LaRh4Sn6", "space_group": "I-42m", "share_of_atoms": 0.275, "formation_energy_eV_per_atom": -0.633, "structure_is_from": "OQMD"}, {"formula": "LaRh2Sn2", "space_group": "P4/nmm", "share_of_atoms": 0.125, "formation_energy_eV_per_atom": -0.813, "structure_is_from": "OQMD"}], "energy_above_that_mixture_meV_per_atom": -7}, "measured": ["Measured at an unlisted temperature: a = 10.764 Å, b = 12.912 Å and c = 6.365 Å (Venturini et al., Journal of the Less-Common Metals 152, 51, 1989; COD 1523037). The relaxed volume is 2.9% larger. In the measured cell, the relaxed fractional coordinates put every atom within 0.05 Å of its measured place.", "Measured: volume 22.12 Å³/atom (diffraction)."], "structure": {"cell": {"a": 10.927, "b": 12.909, "c": 6.456}, "sites": [["La", "8j", 0.2295, 0.3579, 0], ["Rh", "4a", 0, 0, 0.25], ["Rh", "8j", 0.1075, 0.6399, 0], ["Sn", "4b", 0.5, 0, 0.25], ["Sn", "8g", 0, 0.225, 0.25], ["Sn", "8j", 0.1642, 0.0891, 0]], "relaxed_in": "r²SCAN", "before_relaxation": {"source": "a measured one from the Crystallography Open Database", "space_group": "Ibam", "cell": {"a": 10.764, "b": 12.912, "c": 6.365}, "sites": [["La", "8j", 0.2293, 0.357, 0], ["Rh", "4a", 0, 0, 0.25], ["Rh", "8j", 0.1036, 0.6411, 0], ["Sn", "4b", 0.5, 0, 0.25], ["Sn", "8g", 0, 0.2215, 0.25], ["Sn", "8j", 0.1681, 0.0877, 0]]}}, "notes_on_the_results": {"notes": ["Learned potentials relaxed some other structures of this formula and put them higher, and DFT didn't calculate them, so one may still be lower. The nearest is in space group Cmc2_1, and is estimated to lie about 5 meV per atom higher.", "The relaxed crystal is itself among the listed phases, one from the Materials Project, and the Materials Project or the COD lists a sample in its space group.", "The magnetic order is undecided, since the lowest states are too close to rank with confidence. DFT often gives a metal weak moments that the real one lacks, so this one's may not be real."]}, "run_times": {"relaxation_and_ground_state": ["r²SCAN single point, 2 runs (20 atoms): 19 s (96 k-points, light settings) and 39 s (24 k-points, spin-polarised) on 4 vCPUs (AMD EPYC).", "r²SCAN single point, 10 runs (spin-polarised): from 17 s (20 atoms, 108 k-points, light settings) to 2.6 min (40 atoms, 54 k-points, light settings) on 16 vCPUs (AMD EPYC), summing to 10 min.", "r²SCAN relaxation (20 atoms, 96 k-points, spin-polarised, 5 steps): 39 s on 16 vCPUs (AMD EPYC).", "r²SCAN single point with band energies (40 atoms, 128 k-points, bands at 98 k-points, spin-polarised): 3.8 min on 16 vCPUs (AMD EPYC).", "r²SCAN single point with density of states (40 atoms, 24 k-points, 192-point k-mesh for the density of states, spin-polarised): 1.7 min on 16 vCPUs (AMD EPYC).", "r²SCAN+SOC single point with density of states (40 atoms, 24 k-points, 192-point k-mesh for the density of states): 41 min on 16 vCPUs (AMD EPYC).", "Together these used 15 vCPU-hours."]}}